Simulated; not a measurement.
{"title": "Selective deposition: binding and first reactions of CoCp₂ [bis(cyclopentadienyl)cobalt] on methylated amorphous SiO₂ (a model of SiOCH), with 2.8 Si–CH₃ and 1.4 OH per nm²", "notation": "A star marks what is bound to the surface. Cp is cyclopentadienyl.", "series": [{"series": "Selective deposition: CoCp₂ [bis(cyclopentadienyl)cobalt] on each surface", "what_changes": "the surface"}, {"series": "Selective deposition: each precursor on methylated amorphous SiO₂ (a model of SiOCH), with 2.8 Si–CH₃ and 1.4 OH per nm²", "what_changes": "the precursor"}], "method": {"slab": "The slab was cut from a glass that the learned potential PET-MAD-S 1.6 quenched from the melt, and that r²SCAN+rVV10 relaxed to zero stress. Its lower part is held, and the cut bonds there are capped with H or OH. That potential chose which silanols to condense, and CH₃ then took the place of four of the six OH that were left. One OH lies in the open, and the other is sheltered, on a Si that also bears a CH₃. r²SCAN+rVV10 relaxed that, and found none of a learned potential's annealed forms lower. For this record DFT relaxed all but the 34 held atoms of the slab's 109 (Si₂₉C₄H₂₀O₅₆), in a periodic cell of 12.05 by 12.04 Å at 91° (1.45 nm²) that is 32.5 Å high.", "dft": "Plane-wave PAW DFT in our DFT code, with a cutoff of 540 eV (around which the plane waves fade out), the Γ point alone, Gaussian smearing of 0.01 eV and a dipole correction. Each gas is one molecule in a box, at the same cutoff. Structures were converged on r²SCAN+rVV10's own forces, to 0.03 eV/Å unless a doubt says otherwise, by our optimiser, in which a learned potential only chooses the next point. Each energy is then a single point with a search for lower electronic states, magnetic ones included. The values in HSE06-D3(BJ), optB88-vdW and rev-vdW-DF2 are such single points on r²SCAN+rVV10's structures, and not those methods' own minima or saddles. ωB97M-V was run only where r²SCAN+rVV10 gives the slab a gap of over 1.2 eV in all the states concerned.", "search_for_poses": "Poses of the whole molecule were proposed by the learned potential PET-MAD-S 1.6.0 and another learned potential, from 240 starts and by brief heating. DFT relaxed 7 of the lowest. The bound state is the lowest that stayed whole, of those and of the reactions' own starts, and a lower one may exist.", "search_for_reactions": "The sorts of reaction were chosen by rule, from the molecule's groups and the face's sites. Each was searched with the potential PET-MAD (PET-MAD-S 1.6, learned from r²SCAN without spin), with D3(BJ) added, from many docked starts at a few sites of each kind and from the lowest poses, by climbing from half-made bonds and by driving them. A second search with a learned potential proposed further paths. DFT followed the likeliest paths of the likeliest sorts, going by their tops and by how firmly their products are held. A product is its own path's, and a lower one may lie at another site. A saddle has a negative curvature in DFT, and was followed down on both sides. No barrier was searched for between the gas, the bound state and a path's own start. A lower path, or another reaction altogether, may exist.", "warnings": "The optimiser's points go through the program's interface for dynamics, which can warn of a trajectory's energy whenever the search jumps to an unrelated structure. A real change of electronic state at a given structure shows against its single point, and is then listed as a doubt.", "states": "All of these are r²SCAN+rVV10's, unless a key names another method. An atom's number is its place in the cell, and a bonded neighbour is any atom within about 1.3 times the sum of the covalent radii, which at a saddle can be a mere contact. Energies count from the surface before the step, with any arriving gas far away. An imaginary wavenumber is from DFT's curvature along a direction that the optimiser's model gave, so its size is a lower limit. Atoms' moments are Hirshfeld's. A slab's gap and edges are those of the whole thin slab at its k-points, surface states and underside included, so they aren't the material's own. Where a molecule has no bound empty level, its LUMO is a state of its box. The dipole is the whole cell's, and is positive where its positive end is on top. Lists of vibrations hold the other atoms still, and so can give a smaller imaginary one. Positions are those of the molecule and the atoms that hold it, with the vacuum along +z."}, "known_errors": ["This method's transition states missed our check against measurements: r²SCAN+rVV10 put 18 of 19, mostly of small molecules on silicon and metals, lower against the gas than experiments do, and was off by 0.38 eV on average (76% of their mean size, or 3.7 decades in a rate at 250 °C), and rev-vdW-DF2 by 0.30 eV (59%). A second check judged r²SCAN+rVV10's mean errors by pass marks that we fixed beforehand. Its measurements are mostly of small molecules, and its desorptions mostly of weakly bound ones, near 200 K. The 55 free-energy barriers to desorption from metals were 22% off, mostly too high, which passes, but is no better than guessing one value for all (rev-vdW-DF2 was 30% off, mostly too low, and misses). Without Au and Ag r²SCAN+rVV10's error is 32%, which would miss. The 31 on bare oxides and graphite were 18% off, which passes (rev-vdW-DF2 was 29% off, and misses). The 20 prefactors of desorption were 1.5 decades off, mostly too high, which only just passes, but is no better than guessing one value for all. The 16 free-energy barriers to a first reaction on metals were 26% off, mostly too low, which misses (rev-vdW-DF2 was 26% off, mostly too low, and misses). The 14 free-energy barriers to a layer's decomposition on metals were 51% off, mostly too high, which misses, and is no better than guessing one value for all (rev-vdW-DF2 was 50% off, and misses). The worst was four times too high, in a perfect layer that left its fragments no free site, and 3 more layers gave no value. The 10 chances that a precursor reacts at a collision were 4.2 decades off, too high in 8, which misses, and is no better than guessing one value for all (rev-vdW-DF2 was 4.0 decades off, too high in 8, and misses). About half of those references are our estimates from the dose that saturates a face, whereas the calculation is for its best site. The 12 chances that H₂ or CH₄ reacts at a collision with a metal were 1.6 decades off, too high in 12, which passes (rev-vdW-DF2 was 1.0 decades off, too high in 10, and passes). The 43 full layers' densities were 27% off, which misses. On metals the outcome was right for 42 of 43 molecules that react on heating, and 18 of 27 that leave whole, which misses. Another 5 of its slowest cases hadn't ended. No rate was checked for a precursor of Mo, Ru or Hf, on a native oxide, or for any precursor on a layer.", "In r²SCAN+rVV10, 39 bound states moved by 0.02 eV on average (1% of the binding), and by 0.2 eV at most. The tops of 34 fastest reactions moved by 0.11 eV (11% of the barrier): four were lower by 0.1 to 0.5 eV, and three were higher, the worst by 0.8 and 1.2 eV. Once a slower reaction's top fell by 0.5 eV, which made it the fastest. Both searches share their potentials and their rules for sites, so they can miss the same path.", "Four cases with cobalt's spin, three of them on its oxide, were repeated in VASP as r²SCAN+rVV10 single points. Of their 14 energies, 12 agree within 0.03 eV (by 1% of their mean size, on average). The other two are 0.4 and 1.1 eV higher in VASP (32% and 24%), which kept another spin in the first, and probably another electronic state in the second. Two repeats on the metal didn't finish.", "Outside the rates, energies are electronic ones, extrapolated to no smearing, with no zero-point, thermal or entropy terms and no spin–orbit coupling. They hold for this slab and coverage, and the slab's size wasn't varied for this case.", "The face is one ideal slab, without steps, defects or impurities other than any that its description names, and it carries one such molecule in each cell.", "These are calculated steps on ideal slabs, and no forecast of whether or where a film grows, even where the methods agree. A rule that we built on such steps called 22 of 50 published cases of selective deposition rightly (44%), where always saying “no selectivity” gets 25.", "The SiOCH slab may not be in its lowest form. "], "doubts": ["This is one patch of 1.5 nm² of one glass, whose sites differ from each other and from other patches'. It has strained small rings, and hollows about 5 Å deep. Its methyls are all on top, where a real low-k film also has them inside, and often pores."], "binding": {"value": {"quantity": "adsorption energy, which is negative where it binds. With its sign turned it's the barrier to desorption, if none lies in the way of adsorption", "eV": {"r²SCAN+rVV10": -0.69, "HSE06-D3(BJ)": -0.74, "optB88-vdW": -0.83, "rev-vdW-DF2": -0.6}, "agreement": "The slab's 4 methods with dispersion agree on the sign, and span 0.23 eV, or 33% of r²SCAN+rVV10's value."}, "relaxed_poses_above_the_lowest_in_r²SCAN+rVV10_eV": "0.00, 0.00, 0.00, 0.05, 0.07, 0.07, 0.11. These are the relaxations' own energies, before any search for a lower magnetic state.", "held_by": "no bond or hydrogen bond, going by distances", "shortest_distances_Å": {"its Co to the face's H": 2.72}, "states": {"the surface alone": {"bonded_neighbours_Å": {"H107": "O106 0.96"}, "bader_charges_e": {"H107": 0.61}, "gap_eV": {"r²SCAN+rVV10": 6.29, "HSE06-D3(BJ)": 7.33}, "band_edges_from_the_vacuum_eV": {"r²SCAN+rVV10": {"highest_filled": -7.73, "lowest_empty": -1.43}, "HSE06-D3(BJ)": {"highest_filled": -8.57, "lowest_empty": -1.24}}, "dipole_e_Å": -0.13}, "the free molecule": {"bonded_neighbours_Å": {"Co110": "10 C at 2.06 to 2.12", "C113": "H118 1.08, C114 1.41, C112 1.43, Co110 2.12"}, "bader_charges_e": {"Co110": 0.78, "C113": -0.1}, "moments_muB": {"molecule": 1.0, "Co110": 0.81}, "homo_lumo_gap_eV": {"r²SCAN+rVV10": 0.87, "HSE06-D3(BJ)": 2.43}}, "the bound molecule": {"bonded_neighbours_Å": {"H107": "O106 0.97", "Co110": "10 C at 2.05 to 2.13", "C113": "H118 1.08, C114 1.42, C112 1.42, Co110 2.13"}, "bader_charges_e": {"H107": 0.62, "Co110": 0.77, "C113": -0.12, "sum over the atoms from the gas": 0.03}, "moments_muB": {"cell": 1.0, "Co110": 0.81}, "gap_eV": {"r²SCAN+rVV10": 0.92, "HSE06-D3(BJ)": 2.45}, "dipole_e_Å": -0.06}}, "vibrations": {"method": "r²SCAN+rVV10, harmonic, with imaginary wavenumbers written as negative", "moving_atoms": "C10H10Co", "zero_point_energy_less_the_reactants_eV": 0.06, "wavenumbers_per_cm": [3249, 3244, 3241, 3231, 3229, 3227, 3216, 3213, 3209, 3207, 1462, 1459, 1427, 1424, 1379, 1365, 1357, 1331, 1275, 1274, 1132, 1131, 1070, 1064, 1062, 1048, 1033, 1029, 1004, 998, 918, 909, 904, 896, 865, 854, 844, 840, 839, 814, 794, 794, 788, 759, 609, 600, 594, 413, 400, 347, 328, 288, 262, 225, 159, 155, 90, 75, 55, 46, 44, 34, 21]}, "positions_Å": "O106 -1.22 12.93 15.95; H107 -0.31 12.69 16.14; Co110 1.86 12.68 17.78; C111 2.33 14.66 18.28; C112 1.26 14.59 17.33; C113 1.76 14.03 16.12; C114 3.09 13.61 16.39; C115 3.46 14.06 17.70; H116 2.26 15.05 19.29; H117 0.26 14.95 17.48; H118 1.23 13.91 15.19; H119 3.75 13.09 15.70; H120 4.42 13.89 18.18; C121 1.25 11.78 19.56; C122 0.26 11.61 18.52; C123 0.84 10.85 17.48; C124 2.21 10.65 17.81; C125 2.44 11.16 19.13; H126 1.10 12.31 20.48; H127 -0.75 11.97 18.56; H128 0.34 10.51 16.58; H129 2.94 10.16 17.19; H130 3.38 11.15 19.65"}, "reactions": [{"sort": "exchange of its C₅H₅ with the face's O–H", "equation": "O–H* + CoCp₂ → O–Co(C₅H₅)* + CpH", "reacting_bonds": {"where_the_path's_search_began": "at an OH bonded to one Si, with that group's own hydrogen", "bonds_to_form": ["H107–C121", "Co110–O106"], "bonds_to_break": ["O106–H107"], "bonds_free_to_break_or_stay": ["Co110–C121", "Co110–C122", "Co110–C123", "Co110–C124", "Co110–C125"]}, "outcome": "Two saddles were found on the path. The product has a lower form, which a learned potential found and DFT relaxed, and the way to it wasn't calculated.", "doubts": ["Some of these results are doubtful; see the notes after them."], "values": [{"quantity": "barrier, from the bound molecule to the highest saddle", "eV": {"r²SCAN+rVV10": 1.2, "HSE06-D3(BJ)": 1.1, "optB88-vdW": 1.12, "rev-vdW-DF2": 1.19}, "agreement": "The slab's 4 methods with dispersion span 0.10 eV, or 8% of r²SCAN+rVV10's value."}, {"quantity": "energy of the highest saddle, from the reactants apart", "eV": {"r²SCAN+rVV10": 0.5, "HSE06-D3(BJ)": 0.36, "optB88-vdW": 0.29, "rev-vdW-DF2": 0.58}, "agreement": "The slab's 4 methods with dispersion agree on the sign, and span 0.29 eV, or 58% of r²SCAN+rVV10's value."}, {"quantity": "reaction energy with all the products on the surface, from the reactants apart", "eV": {"r²SCAN+rVV10": -0.44, "HSE06-D3(BJ)": -0.36, "optB88-vdW": -0.65, "rev-vdW-DF2": -0.28}, "agreement": "The slab's 4 methods with dispersion agree on the sign, and span 0.37 eV, or 84% of r²SCAN+rVV10's value."}, {"quantity": "reaction energy with the by-product in the gas, from the reactants apart", "eV": {"r²SCAN+rVV10": 0.81, "HSE06-D3(BJ)": 0.22, "optB88-vdW": 1.03, "rev-vdW-DF2": 1.31}, "agreement": "The slab's 4 methods with dispersion agree on the sign, and span 1.09 eV, or 135% of r²SCAN+rVV10's value."}, {"quantity": "the same, with the product in its settled form", "eV": {"r²SCAN+rVV10": 0.68, "HSE06-D3(BJ)": 0.08, "optB88-vdW": 0.87, "rev-vdW-DF2": 1.2}, "agreement": "The slab's 4 methods with dispersion agree on the sign, and span 1.12 eV, or 165% of r²SCAN+rVV10's value."}, {"quantity": "desorption energy of the by-product, which includes the surface's relaxation afterwards, with no barrier searched for", "eV": {"r²SCAN+rVV10": 1.24, "HSE06-D3(BJ)": 0.57, "optB88-vdW": 1.68, "rev-vdW-DF2": 1.6}, "agreement": "The slab's 4 methods with dispersion agree on the sign, and span 1.11 eV, or 90% of r²SCAN+rVV10's value."}], "notes": ["In HSE06-D3(BJ) the atoms' moments differ much from r²SCAN+rVV10's in saddle 1."], "states": [{"state": "the path's start", "is": "a minimum", "energy_eV": -0.66, "lengths_Å": {"H107–C121": 2.48, "Co110–O106": 3.58, "O106–H107": 0.97, "Co110–C121": 2.1, "Co110–C122": 2.11, "Co110–C123": 2.06, "Co110–C124": 2.13, "Co110–C125": 2.08}, "bonded_neighbours_Å": {"O106": "H107 0.97, Si71 1.61", "H107": "O106 0.97", "Co110": "10 C at 2.06 to 2.13", "C121": "H126 1.08, C122 1.41, C125 1.44, Co110 2.10", "C122": "H127 1.08, C121 1.41, C123 1.44, Co110 2.11", "C123": "H128 1.08, C124 1.42, C122 1.44, Co110 2.06", "C124": "H129 1.08, C125 1.41, C123 1.42, Co110 2.13", "C125": "H130 1.08, C124 1.41, C121 1.44, Co110 2.08"}, "bader_charges_e": {"O106": -1.47, "H107": 0.61, "Co110": 0.77, "C121": -0.12, "C122": -0.12, "C123": -0.14, "C124": -0.1, "C125": -0.12, "sum over the atoms from the gas": 0.04}, "moments_muB": {"cell": 1.0, "Co110": 0.81}, "gap_eV": {"r²SCAN+rVV10": 0.9, "HSE06-D3(BJ)": 2.43}, "dipole_e_Å": 0.07}, {"state": "saddle 1", "is": "a saddle", "energy_eV": 0.5, "lengths_Å": {"H107–C121": 1.96, "Co110–O106": 2.51, "O106–H107": 0.97, "Co110–C121": 2.84, "Co110–C122": 2.59, "Co110–C123": 2.09, "Co110–C124": 2.08, "Co110–C125": 2.56}, "angles_deg": {"O106–H107–C121": 149, "Co110–C121–H107": 62, "H107–O106–Co110": 84, "C121–Co110–O106": 64, "C122–Co110–O106": 77, "C123–Co110–O106": 110, "C124–Co110–O106": 114, "C125–Co110–O106": 82}, "imaginary_wavenumber_per_cm": 98, "bonded_neighbours_Å": {"O106": "H107 0.97, Si71 1.62", "H107": "O106 0.97", "Co110": "C115 2.02, C124 2.08, C123 2.09, C111 2.10, C114 2.10, C112 2.13, C113 2.14", "C121": "H126 1.09, C122 1.41, C125 1.41", "C122": "H127 1.08, C121 1.41, C123 1.42", "C123": "H128 1.08, C122 1.42, C124 1.44, Co110 2.09", "C124": "H129 1.08, C125 1.41, C123 1.44, Co110 2.08", "C125": "H130 1.08, C124 1.41, C121 1.41"}, "bader_charges_e": {"O106": -1.48, "H107": 0.62, "Co110": 0.85, "C121": -0.13, "C122": -0.09, "C123": -0.15, "C124": -0.14, "C125": -0.09}, "moments_muB": {"cell": 1.0, "Co110": 0.88}, "gap_eV": {"r²SCAN+rVV10": 0.9, "HSE06-D3(BJ)": 2.56}, "dipole_e_Å": -0.16}, {"state": "intermediate 1", "is": "a minimum", "energy_eV": 0.17, "lengths_Å": {"H107–C121": 1.87, "Co110–O106": 1.98, "O106–H107": 1.0, "Co110–C121": 3.35, "Co110–C122": 2.92, "Co110–C123": 2.14, "Co110–C124": 2.23, "Co110–C125": 3.02}}, {"state": "saddle 2", "is": "a saddle", "energy_eV": 0.44, "lengths_Å": {"H107–C121": 1.37, "Co110–O106": 1.91, "O106–H107": 1.24, "Co110–C121": 3.13, "Co110–C122": 2.49, "Co110–C123": 2.12, "Co110–C124": 2.75, "Co110–C125": 3.3}, "angles_deg": {"O106–H107–C121": 157, "Co110–C121–H107": 49, "H107–O106–Co110": 100, "C121–Co110–O106": 55, "C122–Co110–O106": 76, "C123–Co110–O106": 102, "C124–Co110–O106": 88, "C125–Co110–O106": 64}, "imaginary_wavenumber_per_cm": 1054, "bonded_neighbours_Å": {"O106": "H107 1.24, Si71 1.61, Co110 1.91", "H107": "O106 1.24, C121 1.37", "Co110": "O106 1.91, C115 2.06, C112 2.07, C113 2.08, C111 2.10, C114 2.11, C123 2.12", "C121": "H126 1.08, H107 1.37, C122 1.43, C125 1.45", "C122": "H127 1.08, C123 1.41, C121 1.43", "C123": "H128 1.08, C122 1.41, C124 1.45, Co110 2.12", "C124": "H129 1.08, C125 1.37, C123 1.45", "C125": "H130 1.08, C124 1.37, C121 1.45"}, "bader_charges_e": {"O106": -1.45, "H107": 0.45, "Co110": 0.91, "C121": -0.19, "C122": -0.09, "C123": -0.16, "C124": -0.07, "C125": -0.05}, "moments_muB": {"cell": 1.0, "Co110": 0.97}, "gap_eV": {"r²SCAN+rVV10": 1.66, "HSE06-D3(BJ)": 3.13}, "dipole_e_Å": 0.03}, {"state": "the path's end", "is": "a minimum", "energy_eV": -0.44, "lengths_Å": {"H107–C121": 1.09, "Co110–O106": 1.84, "O106–H107": 2.63, "Co110–C121": 2.99, "Co110–C122": 2.03, "Co110–C123": 2.12, "Co110–C124": 3.02, "Co110–C125": 3.39}, "bonded_neighbours_Å": {"O106": "Si71 1.58, Co110 1.84", "H107": "C121 1.09", "Co110": "O106 1.84, C122 2.03, C115 2.06, C114 2.10, C113 2.10, C123 2.12, C111 2.13, C112 2.13", "C121": "H107 1.09, H126 1.10, C125 1.50, C122 1.51", "C122": "H127 1.08, C123 1.41, C121 1.51, Co110 2.03", "C123": "H128 1.08, C122 1.41, C124 1.46, Co110 2.12", "C124": "H129 1.08, C125 1.34, C123 1.46", "C125": "H130 1.08, C124 1.34, C121 1.50"}, "bader_charges_e": {"O106": -1.47, "H107": 0.04, "Co110": 0.97, "C121": 0.04, "C122": -0.12, "C123": -0.11, "C124": -0.01, "C125": -0.03}, "moments_muB": {"cell": 1.0, "Co110": 0.93}, "gap_eV": {"r²SCAN+rVV10": 2.13, "HSE06-D3(BJ)": 3.52}, "dipole_e_Å": 0.33}, {"state": "the surface after the step", "is": "a minimum", "lengths_Å": {"Co110–O106": 1.8}, "bonded_neighbours_Å": {"O106": "Si71 1.59, Co110 1.80", "Co110": "O106 1.80, C115 2.11, C111 2.14, C114 2.18, C112 2.23, C113 2.25"}, "bader_charges_e": {"O106": -1.48, "Co110": 1.07}, "moments_muB": {"cell": 3.0, "Co110": 2.52, "O106": 0.13}, "gap_eV": {"r²SCAN+rVV10": 1.66, "HSE06-D3(BJ)": 3.61}, "band_edges_from_the_vacuum_eV": {"r²SCAN+rVV10": {"highest_filled": -5.42, "lowest_empty": -3.76}, "HSE06-D3(BJ)": {"highest_filled": -6.11, "lowest_empty": -2.5}}, "dipole_e_Å": 0.24}, {"state": "the leaving gas", "is": "a molecule of C₅H₆", "lengths_Å": {"H107–C121": 1.1}, "bonded_neighbours_Å": {"H107": "C121 1.10", "C121": "H126 1.10, H107 1.10, C125 1.50, C122 1.50", "C122": "H127 1.08, C123 1.35, C121 1.50", "C123": "H128 1.08, C122 1.35, C124 1.46", "C124": "H129 1.08, C125 1.35, C123 1.46", "C125": "H130 1.08, C124 1.35, C121 1.50"}, "bader_charges_e": {"H107": 0.03, "C121": 0.02, "C122": -0.05, "C123": -0.04, "C124": -0.04, "C125": -0.05}, "homo_lumo_gap_eV": {"r²SCAN+rVV10": 4.15, "HSE06-D3(BJ)": 5.0}}, {"state": "the settled product", "bonded_neighbours_Å": {"O106": "Si71 1.59, Co110 1.79", "Co110": "O106 1.79, C112 2.13, C113 2.14, C111 2.20, C114 2.22, C115 2.26"}, "bader_charges_e": {"O106": -1.5, "Co110": 1.08}, "moments_muB": {"cell": 3.0, "Co110": 2.5, "O106": 0.13}, "gap_eV": {"r²SCAN+rVV10": 1.57, "HSE06-D3(BJ)": 3.51}, "dipole_e_Å": 0.09}], "vibrations_at_its_top": {"method": "r²SCAN+rVV10, harmonic, with imaginary wavenumbers written as negative", "moving_atoms": "C10H11CoO", "zero_point_energy_less_the_reactants_eV": -0.01, "wavenumbers_per_cm": [3494, 3246, 3241, 3230, 3226, 3224, 3208, 3207, 3202, 3196, 3155, 1469, 1455, 1443, 1424, 1377, 1370, 1362, 1295, 1276, 1273, 1131, 1129, 1070, 1066, 1065, 1039, 1023, 1018, 1006, 997, 899, 892, 882, 865, 864, 852, 842, 838, 835, 802, 800, 792, 777, 753, 740, 734, 614, 601, 584, 411, 384, 338, 323, 289, 273, 251, 205, 162, 142, 128, 91, 76, 65, 48, 37, 32, 11, -92]}, "positions_Å": {"saddle 1": "Si71 10.31 0.71 14.49; O106 11.17 0.92 15.84; H107 12.01 1.40 15.83; Co110 12.13 -0.22 17.86; C111 11.90 -2.29 18.09; C112 10.88 -1.83 17.24; C113 10.10 -0.86 17.95; C114 10.63 -0.72 19.24; C115 11.78 -1.57 19.32; H116 12.66 -3.02 17.84; H117 10.72 -2.15 16.22; H118 9.27 -0.30 17.55; H119 10.27 -0.05 20.02; H120 12.43 -1.67 20.18; C121 13.68 1.88 16.75; C122 13.10 2.18 18.00; C123 13.39 1.10 18.88; C124 14.16 0.13 18.14; C125 14.32 0.62 16.83; H126 13.67 2.53 15.88; H127 12.52 3.05 18.25; H128 13.20 1.09 19.94; H129 14.66 -0.73 18.56; H130 14.88 0.14 16.04", "the surface after the step": "Si71 10.35 0.70 14.52; O106 11.25 0.84 15.82; Co110 11.38 -0.29 17.21; C111 11.87 -2.25 17.94; C112 10.53 -2.34 17.49; C113 9.75 -1.44 18.25; C114 10.60 -0.79 19.18; C115 11.92 -1.29 18.99; H116 12.70 -2.82 17.55; H117 10.18 -2.95 16.66; H118 8.69 -1.24 18.11; H119 10.30 -0.04 19.90; H120 12.79 -1.02 19.56"}, "notes_on_the_results": {"doubts": ["The total spin changes between the path's end and the products apart. The crossing between the spin states wasn't calculated, and may lie higher or slow the step.", "The program warned of the electronic state or energy of the surface after the step (changed spin)."]}}], "rates": {"about": "Rates are by transition-state theory, from each named method's energies on r²SCAN+rVV10's structures, with a value for each temperature. The spread is the range of the methods' logarithms. rev-vdW-DF2 and optB88-vdW are close kin, so their agreement shows little. Gases are ideal, with their translation, rigid rotation, symmetry number and spin. Calculated vibrations are r²SCAN+rVV10's harmonic ones, of the whole molecule and of the surface's light atoms that it engages. A small imaginary one counts as real, and any under 50 cm⁻¹ is raised to that. Every site is taken to cover 0.2 nm², to match the calculated one, to ignore its neighbours and to trap each molecule that strikes it while it's empty. Desorption follows from that by detailed balance. “At once” marks a constant over kT/h, about 10¹³ s⁻¹, where this theory fails and no spread is given. A reaction's rate is how fast an unreacted site is converted for good, if that were its only reaction. A product can fall back until its by-product leaves, or until a further step uses it up, which is assumed to take a second. Only the time that a site spends unreacted is counted, so a rate can exceed that step's. The rate includes the wait for a molecule, so it can't exceed the collisions, and methods that all reach that limit may still differ on the barrier. Tunnelling, other conformers and a weakly bound molecule's free gliding are left out, so the spread isn't the whole error. These are single steps on an ideal face, and not rates of growth.", "celsius": [150, 250, 350, 450], "gas_pressure_Pa": 10, "log10_collisions_with_a_site_per_second": [4.3, 4.2, 4.2, 4.2], "the_whole_molecule": {"vibrations": "calculated", "entropy_of_adsorption_J_per_mol_K_at_250_C_and_1_bar": -174, "desorption": {"log10_prefactor_per_second_at_250_C": 17.1, "arrhenius_activation_energy_eV_at_250_C": {"r²SCAN+rVV10": 0.57, "rev-vdW-DF2": 0.48, "optB88-vdW": 0.7, "HSE06-D3(BJ)": 0.61}, "log10_rate_constant_per_second": {"r²SCAN+rVV10": [10.3, 11.6, 12.5, 13.1], "rev-vdW-DF2": [11.4, 12.5, "at once", "at once"], "optB88-vdW": [8.7, 10.3, 11.4, 12.1], "HSE06-D3(BJ)": [9.7, 11.2, 12.1, 12.8], "spread": [2.7, 2.2, null, null]}}, "log10_share_of_sites_taken_if_it_did_not_react": {"r²SCAN+rVV10": [-6.0, -7.4, -8.3, -8.9], "rev-vdW-DF2": [-7.1, -8.2, -9.0, -9.5], "optB88-vdW": [-4.4, -6.1, -7.2, -8.0], "HSE06-D3(BJ)": [-5.5, -6.9, -7.9, -8.6], "spread": [2.7, 2.1, 1.8, 1.5]}}, "reactions": [{"equation": "O–H* + CoCp₂ → O–Co(C₅H₅)* + CpH", "vibrations": "calculated", "over_its_transition_state_from_the_bound_molecule": {"log10_prefactor_per_second_at_250_C": 13.0, "arrhenius_activation_energy_eV_at_250_C": {"r²SCAN+rVV10": 1.15, "rev-vdW-DF2": 1.14, "optB88-vdW": 1.07, "HSE06-D3(BJ)": 1.05}, "log10_rate_constant_per_second": {"r²SCAN+rVV10": [-0.7, 1.9, 3.7, 5.0], "rev-vdW-DF2": [-0.6, 2.0, 3.7, 5.0], "optB88-vdW": [0.2, 2.6, 4.3, 5.5], "HSE06-D3(BJ)": [0.5, 2.8, 4.5, 5.7], "spread": [1.2, 0.9, 0.8, 0.7]}}, "log10_reverse_rate_constant_per_second": {"r²SCAN+rVV10": [4.1, 6.1, 7.5, 8.5], "rev-vdW-DF2": [5.0, 6.8, 8.1, 9.0], "optB88-vdW": [4.1, 6.1, 7.5, 8.5], "HSE06-D3(BJ)": [6.8, 8.3, 9.3, 10.1], "spread": [2.7, 2.2, 1.8, 1.6]}, "desorption_of_its_by_product": {"log10_prefactor_per_second_at_250_C": 19.2, "arrhenius_activation_energy_eV_at_250_C": {"r²SCAN+rVV10": 1.11, "rev-vdW-DF2": 1.47, "optB88-vdW": 1.55}, "log10_rate_constant_per_second": {"r²SCAN+rVV10": [5.9, 8.4, 10.1, 11.4], "rev-vdW-DF2": [1.7, 5.0, 7.3, 8.9], "optB88-vdW": [0.6, 4.2, 6.6, 8.3], "HSE06-D3(BJ)": ["at once", "at once", "at once", "at once"]}}, "log10_chance_that_a_colliding_molecule_reacts_before_it_leaves": {"r²SCAN+rVV10": [-11.0, -9.7, -8.8, -8.1], "rev-vdW-DF2": [-15.3, -12.3, -10.3, -9.0], "optB88-vdW": [-11.9, -9.6, -8.0, -7.1], "HSE06-D3(BJ)": [-9.3, -8.3, -7.6, -7.1], "spread": [6.0, 4.0, 2.7, 1.9]}, "log10_rate_per_site_per_second": {"r²SCAN+rVV10": [-6.7, -5.5, -4.6, -4.0], "rev-vdW-DF2": [-11.0, -8.1, -6.1, -4.9], "optB88-vdW": [-7.6, -5.4, -3.9, -2.9], "HSE06-D3(BJ)": [-5.0, -4.1, -3.4, -2.9], "spread": [6.0, 4.0, 2.7, 2.0]}}]}, "run_times": ["placing of the adsorbate's starts, by geometry alone: 4 s on 4 vCPUs (Intel Xeon).", "relaxations with a learned potential, and not DFT, 2 runs (130 atoms): 1 to 44 s each on one shared H100.", "anneals by molecular dynamics, and relaxations with a learned potential, and not DFT, 2 runs (119 to 130 atoms): 30 to 56 s each on one shared H100.", "search for poses with the learned potential PET-MAD-S 1.6.0 and D3 (130 atoms): 1,712 s on 16 vCPUs (Intel Xeon).", "r²SCAN+rVV10 relaxation in our DFT code, with the learned potential PET-MAD choosing the steps, 12 runs (109 to 130 atoms): 42 to 620 s each on 16 vCPUs (AMD EPYC, Intel Xeon).", "r²SCAN+rVV10 single point in our DFT code, with a search for lower electronic states, 11 runs (109 to 130 atoms): 48 to 676 s each on 16 vCPUs (AMD EPYC, Intel Xeon).", "r²SCAN+rVV10 relaxation of a molecule in our DFT code, with the learned potential PET-MAD choosing the steps (21 atoms): 65 s on 16 vCPUs (AMD EPYC).", "r²SCAN+rVV10 single point of a molecule in our DFT code, with a search for lower electronic states (21 atoms): 63 s on 16 vCPUs (AMD EPYC).", "search for the step's paths with the learned potential PET-MAD and D3(BJ) (130 atoms): 5,340 s on 32 vCPUs (AMD EPYC).", "first guesses at the step's saddles with the learned potential PET-MAD and D3(BJ) (130 atoms): 430 s on 16 vCPUs (Intel Xeon).", "searches for saddles and their ends with a learned potential, and not DFT, 3 runs (130 atoms): 24 to 358 s each on one shared H100.", "turning groups about their bonds, with no energies: 4 s on 4 vCPUs (Intel Xeon).", "checks of the proposed structures with the learned potential PET-MAD and D3(BJ) (130 atoms): 2,532 s on 8 vCPUs (AMD EPYC).", "r²SCAN+rVV10 search for saddles and their ends in our DFT code, with the learned potential PET-MAD choosing the steps (130 atoms): 7,318 s on 32 vCPUs (Intel Xeon).", "r²SCAN+rVV10 search for saddles and their ends in our DFT code, with the learned potential PET-MAD choosing the steps, 2 runs (130 atoms): 2,237 to 8,157 s each on 16 vCPUs (AMD EPYC, Intel Xeon).", "r²SCAN+rVV10 relaxation of a molecule in our DFT code, with the learned potential PET-MAD choosing the steps (11 atoms): 26 s on 8 vCPUs (AMD EPYC).", "r²SCAN+rVV10 single point of a molecule in our DFT code, with a search for lower electronic states (11 atoms): 41 s on 8 vCPUs (AMD EPYC).", "rev-vdW-DF2 single point in our DFT code, with a search for lower electronic states, 3 runs (109 to 130 atoms): 34 to 257 s each on 16 vCPUs (AMD EPYC, Intel Xeon).", "optB88-vdW single point in our DFT code, with a search for lower electronic states, 3 runs (109 to 130 atoms): 43 to 155 s each on 16 vCPUs (AMD EPYC, Intel Xeon).", "HSE06-D3(BJ) single point in our DFT code, with a search for lower electronic states, 2 runs (119 to 130 atoms): 969 to 1,428 s each on 16 vCPUs (Intel Xeon).", "a run of our DFT code that needed more memory (119 atoms): 1,792 s on 16 vCPUs (AMD EPYC).", "ωB97M-V single point in our DFT code, with a search for lower electronic states (119 atoms): 3,539 s on 32 vCPUs (Intel Xeon).", "rev-vdW-DF2 single point of a molecule in our DFT code, with a search for lower electronic states (21 atoms): 27 s on 16 vCPUs (AMD EPYC).", "optB88-vdW single point of a molecule in our DFT code, with a search for lower electronic states (21 atoms): 67 s on 16 vCPUs (Intel Xeon).", "HSE06-D3(BJ) single point of a molecule in our DFT code, with a search for lower electronic states (21 atoms): 677 s on 16 vCPUs (Intel Xeon).", "rev-vdW-DF2 single point of a molecule in our DFT code, with a search for lower electronic states (11 atoms): 24 s on 8 vCPUs (AMD EPYC).", "optB88-vdW single point of a molecule in our DFT code, with a search for lower electronic states (11 atoms): 22 s on 8 vCPUs (AMD EPYC).", "HSE06-D3(BJ) single point of a molecule in our DFT code, with a search for lower electronic states (11 atoms): 26 s on 8 vCPUs (AMD EPYC).", "HSE06-D3(BJ) single point in our DFT code, with a search for lower electronic states (109 atoms): 16 s on one H200.", "rev-vdW-DF2 single points on 5 structures in our DFT code, with a search for lower electronic states (130 atoms): 419 s on 16 vCPUs (AMD EPYC).", "optB88-vdW single points on 5 structures in our DFT code, with a search for lower electronic states (130 atoms): 383 s on 16 vCPUs (AMD EPYC).", "HSE06-D3(BJ) single points on 5 structures in our DFT code, with a search for lower electronic states (130 atoms): 2,653 s on 16 vCPUs (AMD EPYC).", "r²SCAN+rVV10 force constants by finite differences in our DFT code, 13 runs (21 to 130 atoms): 140 to 4,650 s each on 16 vCPUs (AMD EPYC, Intel Xeon).", "r²SCAN+rVV10 force constants by finite differences in our DFT code (11 atoms): 908 s on 8 vCPUs (Intel Xeon)."]}